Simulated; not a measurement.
{"formula": "SrLaAgS3", "space_group": "P2_1/m", "property": "phonon spectrum", "method": {"name": "harmonic phonons by finite displacements in r²SCAN+rVV10", "program": "The DFT code for the forces and phonopy 4.13 for the interpolation, with our own scripts for the force constants and sums", "known_error": "In our tests of r²SCAN on insulators without moments, the highest optical frequency at Γ, without any longitudinal shift, was typically 1.3% from the measured one (91 crystals) and the entropy at 298 K 1.2% (62), with nine in ten within about 6 and 4%, but one soft polar mode was 30% too low."}, "notes": ["The force constants are from frozen waves at 8 distinct wavevectors, on a superlattice that is at least 8 Å across.", "The LO–TO splitting is from Born charges and ε∞ found by perturbation theory with r²SCAN.", "The optical frequencies at Γ are without the shift of the longitudinal modes.", "On a superlattice under 10 Å across the displacements may be off by 5% or more, since it has few of the long waves on which they rest.", "The sums over the modes are given whether or not the crystal survives to each temperature, and leave out anharmonicity and thermal expansion.", "An instability between the calculated wavevectors could be missed, as could a weak one to a uniform strain.", "The Debye temperature is that of a Debye spectrum with the same mean frequency, and can lie far from the usual one, which rests on the sound waves.", "The dispersion's lines are in the reciprocal axes of the conventional cell, and run from Γ up to the wave that doubles the primitive cell. A point with * is interpolated, which is least sure for the lowest branches, and can make a real mode imaginary. At ζ = 0 the longitudinal modes have their shift for that direction. On a superlattice under 10 Å across, a low mode with * can be off by half or more, as one was in our test of HfVGe.", "Wavevectors q are in the reciprocal axes of the conventional cell.", "The remaining notes are on the crystal's structure and ground state.", "r²SCAN+rVV10 puts Cu's and Ag's filled d levels too high, so such a compound's gap is typically 0.6 to 1.1 eV too narrow, and can close."], "caution": "The crystal's structure or ground state is in some doubt; see the notes after the results.", "values": {"has_imaginary_modes": false, "highest_frequency_cm-1": 303, "optical_frequencies_at_gamma_cm-1": [55, 55, 70, 76, 76, 78, 84, 89, 91, 94, 99, 103, 125, 138, 148, 160, 169, 178, 181, 183, 184, 186, 197, 214, 219, 221, 224, 235, 255, 255, 268, 282, 299], "highest_longitudinal_frequency_at_gamma_cm-1": 303, "frequencies_at_zone_boundary_cm-1": {"q = (0, 0, 1/2)": [39, 39, 44, 47, 61, 69, 71, 71, 73, 76, 92, 94, 94, 97, 110, 115, 136, 152, 169, 170, 182, 182, 186, 187, 202, 208, 210, 227, 230, 232, 233, 254, 268, 274, 280, 303], "q = (1/2, 0, 1/2)": [39, 45, 57, 59, 61, 61, 66, 74, 77, 85, 88, 90, 100, 103, 117, 118, 136, 143, 161, 170, 172, 181, 190, 203, 211, 215, 219, 223, 229, 234, 242, 247, 270, 271, 295, 297], "q = (1/2, 1/2, 1/2)": [43, 43, 67, 67, 74, 74, 86, 86, 90, 90, 96, 96, 121, 121, 133, 133, 144, 144, 162, 162, 193, 193, 198, 198, 208, 208, 226, 226, 242, 242, 256, 256, 273, 273, 277, 277], "q = (0, 1/2, 1/2)": [43, 43, 68, 68, 80, 80, 84, 84, 93, 93, 96, 96, 117, 117, 123, 123, 145, 145, 169, 169, 182, 182, 196, 196, 209, 209, 223, 223, 244, 244, 262, 262, 264, 264, 286, 286], "q = (0, 1/2, 0)": [43, 43, 71, 71, 77, 77, 83, 83, 94, 94, 98, 98, 117, 117, 123, 123, 148, 148, 163, 163, 181, 181, 195, 195, 208, 208, 228, 228, 242, 242, 258, 258, 268, 268, 286, 286], "q = (1/2, 1/2, 0)": [44, 44, 71, 71, 74, 74, 80, 80, 89, 89, 101, 101, 122, 122, 130, 130, 144, 144, 164, 164, 189, 189, 200, 200, 205, 205, 224, 224, 241, 241, 260, 260, 268, 268, 280, 280], "q = (1/2, 0, 0)": [44, 45, 51, 55, 57, 63, 67, 79, 79, 80, 88, 90, 95, 102, 109, 126, 140, 142, 154, 166, 169, 182, 202, 204, 205, 210, 227, 228, 228, 232, 238, 248, 260, 281, 293, 302]}, "dispersion_cm-1": {"(ζ, 0, 0)": {"ζ = 0": [0, 0, 0, 55, 56, 70, 76, 76, 78, 84, 89, 91, 94, 99, 106, 125, 142, 148, 160, 169, 178, 182, 183, 184, 197, 213, 214, 221, 224, 235, 249, 255, 268, 282, 293, 301], "ζ = 1/4*": [26, 28, 46, 54, 64, 69, 72, 74, 77, 79, 85, 90, 91, 96, 115, 125, 142, 148, 158, 169, 170, 183, 190, 194, 200, 213, 217, 226, 227, 234, 244, 254, 264, 282, 293, 302], "ζ = 1/2": [44, 45, 51, 55, 57, 63, 67, 79, 79, 80, 88, 90, 95, 102, 109, 126, 140, 142, 154, 166, 169, 182, 202, 204, 205, 210, 227, 228, 228, 232, 238, 248, 260, 281, 293, 302]}, "(0, ζ, 0)": {"ζ = 0": [0, 0, 0, 55, 55, 70, 76, 76, 78, 84, 89, 92, 94, 99, 103, 125, 138, 148, 160, 177, 178, 181, 183, 184, 186, 210, 219, 221, 224, 235, 255, 255, 268, 282, 291, 299], "ζ = 1/4*": [39, 49, 49, 57, 70, 77, 78, 87, 90, 94, 96, 99, 104, 111, 125, 125, 134, 141, 158, 164, 178, 183, 191, 191, 200, 204, 210, 237, 238, 247, 249, 256, 260, 274, 289, 292], "ζ = 1/2": [43, 43, 71, 71, 77, 77, 83, 83, 94, 94, 98, 98, 117, 117, 123, 123, 148, 148, 163, 163, 181, 181, 195, 195, 208, 208, 228, 228, 242, 242, 258, 258, 268, 268, 286, 286]}, "(0, 0, ζ)": {"ζ = 0": [0, 0, 0, 55, 58, 70, 76, 76, 78, 85, 89, 91, 94, 99, 104, 125, 142, 148, 169, 178, 179, 183, 184, 186, 197, 214, 219, 221, 224, 229, 235, 255, 268, 274, 282, 303], "ζ = 1/4*": [22, 23, 38, 52, 55, 67, 70, 75, 77, 89, 90, 92, 94, 100, 103, 121, 139, 150, 169, 173, 180, 183, 185, 187, 199, 211, 213, 226, 227, 230, 234, 255, 268, 274, 281, 303], "ζ = 1/2": [39, 39, 44, 47, 61, 69, 71, 71, 73, 76, 92, 94, 94, 97, 110, 115, 136, 152, 169, 170, 182, 182, 186, 187, 202, 208, 210, 227, 230, 232, 233, 254, 268, 274, 280, 303]}}, "density_of_states": {"bin_width_cm-1": 20, "percent_of_modes": [0, 1, 7, 11, 13, 7, 7, 5, 5, 10, 8, 6, 8, 6, 5, 0]}, "mean_frequency_cm-1": 157, "mean_frequency_by_element_cm-1": {"Ag": 82, "Sr": 111, "La": 112, "S": 213}, "debye_temperature_of_the_mean_frequency_K": 301, "widest_gap_cm-1": 0, "zero_point_energy_meV_per_atom": 29.2, "vibrational_free_energy_meV_per_atom": {"50 K": 28, "100 K": 24, "200 K": 2, "298 K": -30, "600 K": -172, "1000 K": -420}, "vibrational_entropy_J_per_K_mol_atoms": {"50 K": 4.8, "100 K": 13.4, "200 K": 27.0, "298 K": 36.1, "600 K": 53.0, "1000 K": 65.6}, "isochoric_heat_capacity_J_per_K_mol_atoms": {"50 K": 8.5, "100 K": 16.4, "200 K": 22.1, "298 K": 23.6, "600 K": 24.6, "1000 K": 24.8}, "isochoric_specific_heat_at_298_K_J_per_g_K": 0.328, "mean_on_site_force_constant_N_per_m": {"Ag": 57, "Sr": 70, "La": 123, "S": 91}, "rms_displacement_along_one_axis_at_298_K_Å": {"Ag": 0.134, "Sr": 0.099, "La": 0.087, "S": 0.096}, "rms_displacement_along_one_axis_at_0_K_Å": {"Ag": 0.049, "Sr": 0.044, "La": 0.036, "S": 0.053}, "rms_displacement_by_axis_at_298_K_Å": {"Ag": {"a": 0.146, "b": 0.135, "c": 0.115}, "Sr": {"a": 0.101, "b": 0.096, "c": 0.098}, "La": {"a": 0.081, "b": 0.078, "c": 0.1}, "S": {"a": 0.093, "b": 0.094, "c": 0.1}}}, "structure": {"cell": {"a": 7.306, "b": 4.17, "c": 9.42, "beta": 96.38}, "sites": [["Ag", "2e", 0.0733, 0.25, 0.0972], ["Sr", "2e", 0.3201, 0.25, 0.8259], ["La", "2e", 0.7577, 0.25, 0.6014], ["S", "2e", -0.0375, 0.25, 0.341], ["S", "2e", 0.4981, 0.25, 0.346], ["S", "2e", 0.7297, 0.25, 0.941]], "relaxed_in": "r²SCAN+rVV10", "starting_structure": "a calculated one from the Open Quantum Materials Database"}, "ground_state": {"method": "r²SCAN+rVV10", "program": "dft", "energy_above_hull_meV_per_atom": 36, "magnetic_order": "none"}, "notes_on_the_results": {"notes": ["The zone's boundary is listed only where a wave doubles the cell. The softest mode there has 63% of its kinetic energy on Ag, 19% on Sr and 13% on S, and moves the atoms mostly along a. Ag moves furthest.", "The spectrum has no gap wider than 6 cm⁻¹.", "The remaining notes are on the crystal's structure and ground state.", "The crystal's relaxation moved far from the starting structure."]}, "run_times": {"this_property": ["r²SCAN+rVV10 single point (12 atoms, 96 k-points): 34 s on 4 vCPUs (Intel Xeon).", "r²SCAN+rVV10 single point, 96 runs: from 9 s (12 atoms, 96 k-points) to 80 s (24 atoms, 48 k-points) on 16 vCPUs, summing to 54 min.", "r²SCAN DFPT permittivity and Born charges with their ground state (12 atoms, 60 k-points, further k-points of its own for the field's response): 67 s on 16 vCPUs (Intel Xeon).", "phonopy, phonon spectrum and thermal properties from given force constants (12 atoms): 3 s on 4 vCPUs (AMD EPYC).", "phonopy, phonon density of states from given force constants (12 atoms): 3 s on 4 vCPUs (AMD EPYC).", "phonopy, phonon dispersion from given force constants (12 atoms): 2 s on 4 vCPUs (AMD EPYC).", "Together these used 15 vCPU-hours."]}}